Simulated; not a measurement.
{"formula": "BaPr2CoS5", "space_group": "I4/mcm", "property": "relaxed structure and formation energy", "method": {"name": "r²SCAN", "program": "our DFT code", "known_error": "On compounds of trivalent lanthanides with 4f in the core in our tests, it missed measured volumes by 1.5% and five formation enthalpies by 0.1 eV per atom on average. Its competing phases and elements may have used one too. Put on one zero, their energies agreed within 0.13 meV per atom in nine of ten, but about one magnetic run in fifty ended in another state."}, "notes": ["A learned potential took the relaxation's first steps, and DFT finished it. No distortion of lower symmetry was looked for, except any that an order of spins or orbitals brings, so the crystal may be unstable against one.", "The hull is built from a list of measured and predicted phases of these elements, in the same method. Most of those were relaxed by a learned potential and then loosely by DFT, which in a few left the potential's cell as it was.", "A label such as S1 counts that element's sites, in the structure's order.", "Our list of phases has no other structure of this formula, so none was compared.", "Pr is calculated as trivalent, with its 4f electrons held in the core, so their moment and levels are left out. Its PAW file is pslibrary's, regenerated with an added f projector that was set by agreement with VASP.", "Holding 4f in the core leaves false steps in formation energy from one lanthanide to the next. The energy above the hull mostly cancels these steps. A frozen 4f shell overstates the lanthanides' contraction. In our r²SCAN tests against measured cells, insulators' volumes were typically 2% too large with Pr or Nd and 1 to 2% too small with Dy to Tm, against 0.5% too large with Y, La or Lu.", "r²SCAN can choose the wrong magnetic order, or give one to a crystal that really has none."], "caution": "Some of these results are doubtful; see the notes after them.", "values": {"formation_energy_eV_per_atom": -1.997, "energy_above_hull_meV_per_atom": 0, "band_gap_eV": 1.09, "gap_is_direct": false, "least_direct_gap_eV": 1.29, "density_g_per_cm3": 4.97, "volume_Å3_per_atom": 23.69, "magnetic_order_without_4f_moments": "antiferromagnetic", "kind_of_order_is_decided_in_this_method": true, "net_moment_without_4f_moments_μB_per_formula_unit": 0.0, "dimensions_of_bonding": 3, "is_polar": false, "nearest_neighbours_Å": {"Co–S": 2.25, "Pr–S": 2.83, "Ba–S": 3.4}, "neighbours": {"Ba": "10 S at 3.40 Å", "Pr": "8 S (2 at 2.83, 2 at 2.97 and 4 at 3.08 Å) and 1 Pr at 3.65 Å", "Co": "4 S at 2.25 Å [CoS₄ tetrahedron, angles 93 to 118°]", "S1": "4 Pr at 2.97 Å and 2 Ba at 3.40 Å", "S2": "1 Co at 2.25 Å, 3 Pr (1 at 2.83 and 2 at 3.08 Å) and 2 Ba at 3.40 Å"}, "shortest_distances_of_other_pairs_Å": {"Pr–Co": 3.86, "Ba–Co": 3.96}, "lowest_mixture_of_other_formulas": [{"formula": "BaPr2S4", "space_group": "Pnma", "share_of_atoms": 0.778, "formation_energy_eV_per_atom": -2.417, "structure_is_by_analogy": true}, {"formula": "CoS", "space_group": "F-43m", "share_of_atoms": 0.222, "formation_energy_eV_per_atom": -0.51, "structure_is_from": "our own calculations"}], "energy_above_that_mixture_meV_per_atom": -3}, "measured": ["Measured at an unlisted temperature: a = 7.847 Å and c = 13.579 Å (Wakeshima and Hinatsu, Journal of Solid State Chemistry 159, 163, 2001; COD 1526910). The relaxed volume is 2.0% larger. In the measured cell, the relaxed fractional coordinates put every atom within 0.02 Å of its measured place.", "Measured: volume 23.23 Å³/atom (diffraction)."], "structure": {"cell": {"a": 7.923, "c": 13.589}, "sites": [["Ba", "4a", 0, 0, 0.25], ["Pr", "8h", 0.1631, 0.6631, 0], ["Co", "4b", 0, 0.5, 0.25], ["S", "4c", 0, 0, 0], ["S", "16l", 0.1464, 0.6464, 0.3637]], "relaxed_in": "r²SCAN", "before_relaxation": {"source": "a measured one from the Crystallography Open Database", "space_group": "I4/mcm", "cell": {"a": 7.847, "c": 13.579}, "sites": [["Ba", "4a", 0, 0, 0.25], ["Pr", "8h", 0.1631, 0.6631, 0], ["Co", "4b", 0, 0.5, 0.25], ["S", "4c", 0, 0, 0], ["S", "16l", 0.1477, 0.6477, 0.3641]]}}, "notes_on_the_results": {"notes": ["Through its 10 S, Ba shares faces with 8 Pr, edges with 4 Ba and 4 Co, and corners with 2 Ba and 8 Pr. Through its 8 S, Pr shares faces with 4 Ba and 5 Pr, edges with 2 Co, and corners with 4 Ba, 2 Pr and 2 Co. Through its 4 S, Co shares edges with 4 Ba and 4 Pr, and corners with 4 Pr.", "The formation energy is relative to bcc Ba, double hcp Pr, ferromagnetic fcc Co (lower in r²SCAN than its usual form) and orthorhombic S₈.", "The relaxed crystal is itself among the listed phases, one from the Materials Project, and the Materials Project or the COD lists a sample in its space group.", "The band gap is indirect, from a point near k = (0.29, 0.29, 0) to the zone-boundary point k = (0, 0, 1). The least direct gap lies at a point near k = (0, 0, 0.7). Here k is in the reciprocal axes of the conventional cell.", "Without a U, the gap in r²SCAN of a compound with moments on an open d shell can be several times too narrow."]}, "run_times": {"relaxation_and_ground_state": ["The learned potential PET-OMat, first guess at the structure, which DFT may not use (18 atoms): 10 s on 4 vCPUs (AMD EPYC).", "Our DFT code, r²SCAN single point, 5 runs (18 atoms): from 14 s (3×3×3 k-mesh, spin-polarised) to 34 s (75 k-points, spin-polarised, light settings) on 4 vCPUs (AMD EPYC), summing to 1.8 min.", "Our DFT code, r²SCAN single point, 8 runs (spin-polarised): from 13 s (18 atoms, 128 k-points) to 30 s (36 atoms, 32 k-points, light settings) on 16 vCPUs (AMD EPYC), summing to 2.9 min.", "Our DFT code, r²SCAN relaxation (18 atoms, 75 k-points, spin-polarised, 6 steps): 23 s on 16 vCPUs (AMD EPYC).", "Our DFT code, r²SCAN single point with band energies, 3 runs (18 atoms, 5×5×5 k-mesh, spin-polarised): from 25 s (bands at 12 k-points) to 36 s (bands at 42 k-points) on 16 vCPUs (AMD EPYC), summing to 96 s.", "Together these used 85 vCPU-minutes."]}}